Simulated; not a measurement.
{"formula": "Nb5Ga13", "space_group": "Cmmm", "property": "orbital make-up of the electronic states", "method": {"name": "r²SCAN, with Löwdin's projections of the states", "program": "our DFT code", "known_error": "In our tests on 61 crystals, our DFT code and VASP agreed within 0.05 eV on a centre and 1 point on a share nine times in ten, but another choice of orbitals often changes a share by 10 to 60% of itself, and typically moves a centre by 0.1 eV, or by 0.3 for an early metal's d and 0.7 for a metal's p."}, "notes": ["Our DFT code projects the states on free atoms' orbitals, made orthogonal by Löwdin's method, and our own script averages over energy, so counts and shares are approximate.", "A shell's centre is the mean energy of the middle 80% of its filled states, over all its element's atoms, and its marks are the means around their 10% and 90% points. Its count includes its share of the bonds, so a formally empty shell has one too.", "Energies are from the Fermi level, and states are counted down to −17 eV. A shell may have gaps between its marks, so its centre is a mean and needn't be a level. Weight in a distant band can pull a mark far out, and the centre too.", "Densities of states are of both spins, and are converged to about 5%, except beside narrow peaks and in dips. Those at the Fermi level are averaged over about 0.1 eV, so beside a steep edge they take in its tail.", "The rest of the states lies in shells that aren't named, such as most elements' outer s, or in no orbital, as between the atoms. Most metals' empty p shells aren't projected on, so their neighbours' counts and shares take in part of that weight."], "values": {"filled_shells": {"Nb 4d": {"electrons_per_atom": 4.5, "centre_eV": -2.24, "lower_mark_eV": -6.1, "upper_mark_eV": -0.5}, "Ga 4s": {"electrons_per_atom": 1.0, "centre_eV": -6.66, "lower_mark_eV": -10.3, "upper_mark_eV": -2.7}, "Ga 4p": {"electrons_per_atom": 2.0, "centre_eV": -3.86, "lower_mark_eV": -8.9, "upper_mark_eV": -1.2}}, "states_at_the_fermi_level_per_eV_per_atom": 0.29, "mean_states_per_eV_per_atom_in_ranges_from_the_fermi_level": {"−1.5 to 0 eV": 0.49, "−0.3 to 0 eV": 0.32, "0 to 0.3 eV": 0.22, "0 to 1.5 eV": 0.28}, "shares_at_the_fermi_level_percent": {"Nb 4d": 77, "Ga 4p": 18, "Ga 4s": 3, "the rest": 2}, "states_at_the_fermi_level_per_eV_per_atom_of_its_element": {"Nb 4d": 0.81, "Ga 4s": 0.012, "Ga 4p": 0.072}}, "structure": {"cell": {"a": 3.767, "b": 40.385, "c": 3.757}, "sites": [["Nb", "2a", 0, 0, 0], ["Nb", "4i", 0, 0.2161, 0], ["Nb", "4j", 0, 0.392, 0.5], ["Ga", "2c", 0.5, 0, 0.5], ["Ga", "4i", 0, 0.1116, 0], ["Ga", "4i", 0, 0.3354, 0], ["Ga", "4i", 0, 0.4455, 0], ["Ga", "4j", 0, 0.0547, 0.5], ["Ga", "4j", 0, 0.164, 0.5], ["Ga", "4j", 0, 0.2717, 0.5]], "relaxed_in": "r²SCAN", "starting_structure": "a measured one from the Crystallography Open Database"}, "ground_state": {"method": "r²SCAN", "program": "our DFT code", "energy_above_hull_meV_per_atom": 0, "magnetic_order": "none"}, "notes_on_the_results": {"notes": ["Within 1.5 eV of the Fermi level the density of states, per eV and atom and averaged over about 0.1 eV, is highest (0.84) at −1.35 eV. It stays above half of that from −2.88 to −0.78 eV, which reaches beyond those 1.5 eV. Within 1.5 eV of the Fermi level it is lowest (0.16) at +0.40 eV."]}, "run_times": {"this_property": ["Our DFT code, r²SCAN single point with density of states (18 atoms, 10×10×10 k-mesh, 18×18×18 k-mesh for the density of states): 6.0 min on 16 vCPUs (AMD EPYC)."]}}